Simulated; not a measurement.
{"formula": "Y5Mo2O12", "space_group": "C2/m", "property": "core-level binding energy in X-ray photoemission", "of": {"line": "Y 3d5/2"}, "method": {"name": "HSE06 without the valence electrons' spin–orbit coupling, with a core electron taken out of one atom in a supercell of 76 atoms, and the valence electrons relaxed (ΔSCF)", "program": "dft", "known_error": "In our tests without moments, this calculation in HSE06 put 15 measured lines of elements past Ti too low by 0.4 to 2.8 eV, so only differences between one element's crystals should be set against measurements."}, "notes": ["The spins were started in the crystal's ferromagnetic order, but without its U.", "Counted from the valence band's top, an energy tells as much of that top as of the atom's charge, and a spectrum that is counted from the Fermi level would lie higher.", "The sites of Y are numbered as the structure lists them, and a value without a site is the mean over its atoms.", "The energies are the calculation's own, with no measured line to set their scale. In the supercell, the DFT code's search for a lower state of the electrons was off. Satellites, vibrations and surfaces are left out.", "The remaining notes are on the crystal's structure and ground state.", "r²SCAN+U can choose the wrong magnetic order, or give one to a crystal that really has none."], "caution": "The crystal's structure or ground state is in some doubt; see the notes after the results.", "values": {"binding_energy_from_the_valence_band_top_eV": 155.44, "binding_energy_from_the_valence_band_top_by_site_eV": {"Y1": 155.47, "Y2": 155.3, "Y3": 155.56}, "counted_from": "the valence band's top"}, "structure": {"cell": {"a": 12.273, "b": 5.713, "c": 7.51, "beta": 108.03}, "sites": [["Y", "2a", 0, 0, 0], ["Y", "4i", 0.3056, 0, 0.1397], ["Y", "4i", 0.3148, 0, 0.6776], ["Mo", "4h", 0, 0.2171, 0.5], ["O", "4i", 0.0004, 0, 0.2953], ["O", "4i", 0.4993, 0, 0.3188], ["O", "8j", 0.1549, 0.2521, 0.0752], ["O", "8j", 0.1632, 0.2552, 0.5823]], "relaxed_in": "r²SCAN+U (U = 2.7 eV on Mo)", "starting_structure": "a measured one from the Crystallography Open Database"}, "ground_state": {"method": "r²SCAN+U", "program": "dft", "energy_above_hull_meV_per_atom": 0, "magnetic_order": "ferromagnetic", "kind_of_order_is_decided_in_this_method": false}, "notes_on_the_results": {"notes": ["The same calculation in plain r²SCAN gives a mean of 157.25 eV. Part of that difference is the core's own, and alike in all of the element's crystals.", "The hole leaves the supercell charged. The DFT code adds 0.45 eV for its periodic images, with the electrons' permittivity of 4.2 to 5.2 that it gives in PBEsol+U.", "The remaining notes are on the crystal's structure and ground state.", "The magnetic order is undecided, since the lowest states are too close to rank with confidence.", "The gap depends on the order: in r²SCAN+U and on the same k-points, another state, with opposed spins and no net moment, has a gap that is 0.05 eV wider.", "Where a spin is spread over several atoms, as here, the gap in r²SCAN+U was mostly from a tenth to nearly all of HSE06's in our tests."]}, "run_times": {"this_property": ["HSE06 single point (19 atoms, 36 k-points, spin-polarised): 1.9 min on 16 vCPUs (AMD EPYC).", "PBEsol+U DFPT permittivity and Born charges with their ground state (19 atoms, 135 k-points, 240-point k-mesh for the field's response in a reduced basis, spin-polarised): 5.2 min on 16 vCPUs (AMD EPYC).", "pydefect, image-charge correction: 2 s on 4 vCPUs (Intel Xeon).", "HSE06 ΔSCF core-level binding energy from a ground state and a core-hole run, 3 runs (76 atoms, 9 k-points, spin-polarised): 30 to 41 min each on 32 vCPUs (AMD EPYC), summing to 1.8 h.", "r²SCAN+U single point (19 atoms, 36 k-points, spin-polarised): 15 s on 4 vCPUs (AMD EPYC).", "r²SCAN single point (19 atoms, 36 k-points, spin-polarised): 15 s on 4 vCPUs (AMD EPYC).", "r²SCAN ΔSCF core-level binding energy from a ground state and a core-hole run, 3 runs (76 atoms, 9 k-points, spin-polarised): 53 s to 1.7 min each on 16 vCPUs (AMD EPYC), summing to 4.0 min.", "Together these used 62 vCPU-hours."]}}